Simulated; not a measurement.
{"material": "amorphous SiO₂/largely crystalline HfO₂ with an oxide layer of 50% Ga and 50% Sn, at 3.6×10¹⁴ cations/cm²", "family": "thinner and thicker dipole layers between amorphous silica and largely crystalline hafnia", "design": {"dopant": "Sn", "codopant": "Ga", "share": 50, "cations": 4}, "added_cations_1e14_per_cm2": {"Ga": 1.81, "Sn": 1.81}, "method": "Learned potentials made this structure. NEP89 quenched the two films, and PET-MAD relaxed them, and then, with every mass set to 25 u, melted the middle of the stack at 5000 K, held it at 3200 K for 4.5 ps, cooled it to 1400 K in 9 ps and then to 100 K, and relaxed it. r²SCAN at 500 eV (PAW, Γ point, dipole correction) then relaxed it for up to 12 steps, towards 0.12 eV/Å. Atoms tagged 0 stayed where the potentials put them, and those tagged 2 moved as one body. The undoped stacks' and crystalline oxides' values were calculated beforehand in the DFT code, with the same PAW files. A threshold shift is the vacuum step of a blank, which is the same stack with a layer of HfO₂, less this stack's. The blank's layer has as many cations as this one. What HSE06 adds to the blank is taken from a blank with eight. No cell was tested for whether bonds still join the silica to the hafnia.", "check_against_measurements": "At this dose the method failed its check. With La, Al and Y, mean shifts from the blank were 0.165 V off, where predicting no shift gives 0.166, though the three came out in the measured order. From the stack with no layer, which wasn't the check's zero, they were 0.05 V off. The measured values were interpolated or scaled from other doses, and the other elements and quantities are unchecked at this one. No measured shift was compared for Ga. No measured shift was compared for Sn.", "limits": "There is no silicon channel, gate metal or fixed charge, and the layer was put at the interface by hand. The potentials have no explicit long-range electrostatics. PET-MAD's energies favour large dipoles more than r²SCAN's do, so it probably exaggerates differences between layers. The slab's free faces can set its gap. The melt's height is fixed by an assumed volume for each oxide, which the added thickness mostly repeats.", "note": "This is one small glass. Its step scatters from glass to glass by 0.6 to 1.2 V, depending on the layer, so only the mean of many is a prediction. A state's shares are as the DFT code divides it among the atoms, and another division would give other shares.", "zero_of_the_shifts": "The blank only adds HfO₂ to HfO₂, which should shift nothing, yet its vacuum step lies 0.21 ± 0.05 V from that of the stack with no layer, for an unknown cause. So the zero of these shifts is unsure by about that much, and those from the blank were mostly more negative than the measured ones.", "threshold_shift_of_all_cells_V": {"mean": 0.028, "standard_error": 0.079, "cells": 119, "mean_from_the_stack_with_no_layer": 0.277}, "r2SCAN": {"vacuum_step_hafnia_less_silica_eV": -1.142, "slab_gap_eV": 3.614, "highest_filled_state_shares": {"O": 0.95, "Si": 0.0, "Hf": 0.05, "Sn": 0.0, "Ga": 0.0}, "lowest_empty_state_shares": {"O": 0.57, "Si": 0.03, "Hf": 0.1, "Sn": 0.23, "Ga": 0.08}, "threshold_shift_V": -0.28, "largest_force_left_eV_per_angstrom": 0.115, "dopants": {"Ga": {"effective_coordination_number": 3.76, "oxygen_bond_angstrom": 1.844, "share_of_its_oxygens_on_Si": 0.29, "share_of_its_oxygens_on_Hf": 0.43}, "Sn": {"effective_coordination_number": 4.84, "oxygen_bond_angstrom": 2.025, "share_of_its_oxygens_on_Si": 0.4, "share_of_its_oxygens_on_Hf": 0.4}}, "Si_O_Si_bridges": 40, "oxygens_on_one_Si": 16, "O_O_bonds": 0}, "HSE06_on_that_structure": {"vacuum_step_hafnia_less_silica_eV": -1.263, "slab_gap_eV": 4.73}, "structure_from_the_learned_potentials": {"cell_angstrom": [10.5, 10.5, 28.0], "elements": "O Si Si Si O O O Si O O O O O O O Si O O Si Si O O Si O O Si O O Si O Si O Si O Si O O O Si O O O O O Si Si O O O Si O O O O Si O O Si O O O O O Si O Si O Si Si Si O O O O Hf O O O Hf Hf O Hf O Hf Hf O O Hf O O O O Hf O O O O Hf Hf O O O Hf O O Hf O O O O Hf O Hf Hf O O Hf Hf Hf O O O O O O O O O Hf O O Hf Hf Hf Hf O O O O Hf O O O O O O Sn O O Ga O Sn Ga O O", "tags": "00010101100101010011101101110001011110000001000010010101011110101100010112121211111222221212111212222222112122211212121121221211112122121122211111111111111", "positions_angstrom": [[7.743, 0.365, 5.663], [9.655, 6.299, 8.282], [7.18, 1.645, 6.538], [9.159, 5.764, 11.168], [1.966, 5.513, 5.865], [2.972, 4.085, 9.833], [10.245, 7.582, 7.497], [2.673, 9.528, 10.378], [1.997, 0.446, 13.232], [6.762, 8.245, 5.469], [7.498, 1.3, 8.116], [8.694, 7.963, 15.526], [8.402, 5.485, 7.631], [3.814, 6.348, 13.179], [0.429, 5.288, 8.203], [8.897, 8.454, 17.124], [3.124, 0.401, 6.89], [3.268, 7.054, 7.627], [5.5, 8.268, 10.411], [2.348, 3.682, 11.263], [7.627, 5.725, 11.741], [9.973, 4.476, 5.912], [7.558, 5.014, 13.193], [8.55, 5.825, 14.24], [5.882, 6.712, 7.456], [2.478, 5.53, 13.614], [9.975, 6.734, 12.193], [6.755, 9.282, 9.98], [1.796, 0.036, 7.759], [5.55, 1.588, 6.339], [4.544, 6.226, 8.214], [4.219, 9.228, 10.505], [3.195, 3.532, 8.306], [9.24, 6.592, 9.788], [3.378, 1.398, 13.061], [6.154, 5.678, 13.795], [2.731, 4.488, 14.813], [1.057, 1.199, 8.654], [6.973, 10.341, 8.665], [4.412, 6.795, 5.329], [4.245, 4.676, 7.832], [9.366, 8.758, 5.477], [4.045, 2.17, 8.415], [7.687, 3.434, 13.211], [7.913, 9.271, 6.058], [8.308, 4.665, 6.234], [7.144, 5.593, 5.43], [2.264, 9.379, 8.805], [1.076, 2.828, 10.829], [2.872, 6.86, 6.05], [5.365, 10.351, 8.307], [4.954, 6.88, 9.676], [7.734, 9.245, 7.706], [1.931, 8.736, 11.618], [6.051, 6.814, 5.844], [9.987, 0.959, 10.844], [7.751, 3.126, 6.208], [1.926, 9.276, 13.162], [5.798, 7.741, 11.93], [2.296, 0.568, 10.725], [1.401, 6.575, 14.221], [1.903, 3.441, 7.294], [1.94, 4.918, 12.208], [0.908, 4.65, 6.771], [3.294, 2.738, 12.171], [5.262, 7.01, 13.239], [0.64, 10.018, 6.788], [0.274, 8.526, 6.297], [4.538, 0.976, 7.457], [0.922, 1.338, 10.258], [1.712, 7.989, 5.659], [6.292, 0.984, 14.79], [4.93, 10.011, 16.515], [2.18, 5.794, 20.849], [10.361, 2.3, 18.44], [10.153, 2.299, 20.643], [7.483, 9.349, 17.33], [2.181, 9.294, 20.852], [4.507, 1.856, 18.693], [4.666, 6.106, 18.486], [7.13, 4.813, 16.304], [10.321, 5.798, 18.43], [6.101, 0.593, 19.076], [3.647, 9.293, 22.25], [6.311, 0.55, 21.148], [7.426, 2.301, 20.85], [4.898, 5.799, 20.666], [6.311, 7.548, 21.148], [3.184, 8.77, 14.018], [4.942, 0.547, 22.622], [4.67, 0.583, 12.585], [7.757, 4.05, 22.667], [1.625, 9.309, 18.25], [5.824, 4.141, 18.929], [0.706, 2.232, 16.496], [7.424, 9.3, 20.853], [0.452, 9.159, 13.882], [3.646, 2.293, 22.25], [8.903, 2.298, 22.231], [10.196, 7.549, 22.597], [7.755, 0.551, 22.665], [10.152, 5.798, 20.643], [3.645, 5.793, 22.248], [4.898, 9.299, 20.667], [0.999, 7.456, 18.976], [10.113, 7.255, 14.034], [2.498, 7.543, 22.666], [3.222, 5.086, 17.782], [2.499, 4.043, 22.666], [4.942, 7.545, 22.623], [1.067, 0.544, 21.131], [1.018, 3.902, 18.912], [3.89, 8.447, 15.87], [1.066, 4.043, 21.128], [5.648, 7.943, 14.522], [2.498, 0.543, 22.671], [7.324, 3.583, 17.735], [8.903, 5.797, 22.23], [2.077, 3.984, 16.606], [0.562, 5.314, 16.699], [10.197, 4.045, 22.599], [9.009, 4.14, 18.575], [10.194, 0.548, 22.598], [4.942, 4.047, 22.624], [6.065, 7.568, 19.09], [4.899, 2.3, 20.667], [3.554, 0.142, 18.757], [6.006, 2.005, 17.04], [5.245, 9.323, 18.563], [3.611, 8.042, 18.101], [2.181, 2.292, 20.852], [7.02, 6.632, 15.597], [1.066, 7.544, 21.128], [8.902, 9.298, 22.23], [0.397, 0.942, 14.865], [7.425, 5.799, 20.851], [10.23, 9.262, 17.388], [8.524, 1.84, 17.601], [7.756, 7.548, 22.665], [6.311, 4.049, 21.149], [10.152, 9.298, 20.643], [3.483, 2.434, 17.114], [0.89, 0.638, 18.981], [9.111, 0.363, 15.224], [3.449, 1.822, 14.613], [2.195, 9.43, 16.377], [7.53, 0.615, 16.349], [10.376, 2.204, 13.556], [5.273, 6.817, 16.656], [6.355, 1.046, 12.975], [8.752, 6.996, 17.829], [9.131, 2.425, 12.006], [4.638, 1.372, 15.844], [9.534, 4.199, 11.123], [7.588, 1.177, 11.77]]}, "structure_after_r2SCAN": {"cell_angstrom": [10.5, 10.5, 28.0], "elements": "O Si Si Si O O O Si O O O O O O O Si O O Si Si O O Si O O Si O O Si O Si O Si O Si O O O Si O O O O O Si Si O O O Si O O O O Si O O Si O O O O O Si O Si O Si Si Si O O O O Hf O O O Hf Hf O Hf O Hf Hf O O Hf O O O O Hf O O O O Hf Hf O O O Hf O O Hf O O O O Hf O Hf Hf O O Hf Hf Hf O O O O O O O O O Hf O O Hf Hf Hf Hf O O O O Hf O O O O O O Sn O O Ga O Sn Ga O O", "tags": "00010101100101010011101101110001011110000001000010010101011110101100010112121211111222221212111212222222112122211212121121221211112122121122211111111111111", "positions_angstrom": [[7.743, 0.365, 5.663], [9.655, 6.299, 8.282], [7.18, 1.645, 6.538], [9.143, 5.866, 11.19], [1.966, 5.513, 5.865], [2.979, 4.122, 9.819], [10.245, 7.582, 7.497], [2.664, 9.571, 10.384], [2.049, 0.566, 13.265], [6.762, 8.245, 5.469], [7.498, 1.3, 8.116], [8.685, 8.107, 15.56], [8.402, 5.485, 7.631], [3.773, 6.445, 13.172], [0.429, 5.288, 8.203], [8.914, 8.626, 17.15], [3.124, 0.401, 6.89], [3.268, 7.054, 7.627], [5.488, 8.302, 10.413], [2.341, 3.749, 11.25], [7.605, 5.783, 11.739], [9.973, 4.476, 5.912], [7.534, 5.121, 13.214], [8.512, 5.986, 14.23], [5.882, 6.712, 7.456], [2.428, 5.633, 13.588], [9.91, 6.908, 12.179], [6.755, 9.311, 9.992], [1.796, 0.036, 7.759], [5.55, 1.588, 6.339], [4.544, 6.226, 8.214], [4.209, 9.265, 10.524], [3.195, 3.532, 8.306], [9.228, 6.622, 9.774], [3.422, 1.516, 13.085], [6.12, 5.77, 13.814], [2.663, 4.611, 14.807], [1.057, 1.199, 8.654], [6.973, 10.341, 8.665], [4.412, 6.795, 5.329], [4.245, 4.676, 7.832], [9.366, 8.758, 5.477], [4.045, 2.17, 8.415], [7.702, 3.544, 13.27], [7.913, 9.271, 6.058], [8.308, 4.665, 6.234], [7.144, 5.593, 5.43], [2.264, 9.379, 8.805], [1.08, 2.885, 10.798], [2.872, 6.86, 6.05], [5.365, 10.351, 8.307], [4.949, 6.912, 9.67], [7.734, 9.245, 7.706], [1.92, 8.828, 11.656], [6.051, 6.814, 5.844], [9.996, 1.033, 10.876], [7.751, 3.126, 6.208], [1.922, 9.403, 13.188], [5.786, 7.785, 11.932], [2.305, 0.62, 10.714], [1.337, 6.682, 14.158], [1.903, 3.441, 7.294], [1.922, 4.997, 12.179], [0.908, 4.65, 6.771], [3.296, 2.83, 12.166], [5.222, 7.096, 13.249], [0.64, 10.018, 6.788], [0.274, 8.526, 6.297], [4.538, 0.976, 7.457], [0.924, 1.381, 10.257], [1.712, 7.989, 5.659], [6.338, 1.148, 14.83], [4.946, 10.186, 16.538], [2.182, 5.987, 20.892], [10.372, 2.488, 18.485], [10.156, 2.492, 20.685], [7.516, 9.537, 17.361], [2.183, 9.488, 20.895], [4.515, 2.045, 18.732], [4.673, 6.29, 18.528], [7.141, 5.001, 16.341], [10.338, 5.992, 18.47], [6.101, 0.78, 19.106], [3.649, 9.486, 22.292], [6.313, 0.744, 21.19], [7.428, 2.495, 20.893], [4.901, 5.993, 20.708], [6.313, 7.741, 21.191], [3.151, 8.864, 14.065], [4.944, 0.74, 22.665], [4.723, 0.713, 12.607], [7.759, 4.244, 22.709], [1.633, 9.504, 18.284], [5.848, 4.334, 18.97], [0.722, 2.397, 16.534], [7.426, 9.493, 20.895], [0.444, 9.31, 13.906], [3.649, 2.486, 22.292], [8.906, 2.492, 22.273], [10.198, 7.742, 22.64], [7.758, 0.744, 22.708], [10.154, 5.991, 20.685], [3.648, 5.987, 22.29], [4.9, 9.492, 20.709], [1.018, 7.642, 19.019], [10.074, 7.414, 14.02], [2.501, 7.736, 22.709], [3.26, 5.27, 17.763], [2.501, 4.237, 22.708], [4.944, 7.738, 22.666], [1.069, 0.737, 21.173], [1.044, 4.086, 18.943], [3.886, 8.625, 15.914], [1.069, 4.237, 21.17], [5.607, 8.05, 14.516], [2.5, 0.736, 22.713], [7.346, 3.78, 17.772], [8.906, 5.991, 22.273], [2.07, 4.158, 16.637], [0.577, 5.512, 16.732], [10.199, 4.238, 22.641], [9.029, 4.327, 18.618], [10.196, 0.741, 22.641], [4.944, 4.24, 22.666], [6.058, 7.763, 19.135], [4.902, 2.494, 20.709], [3.551, 0.339, 18.801], [6.039, 2.197, 17.078], [5.231, 9.511, 18.607], [3.604, 8.232, 18.118], [2.184, 2.485, 20.894], [7.0, 6.797, 15.599], [1.068, 7.738, 21.17], [8.905, 9.491, 22.273], [0.421, 1.064, 14.934], [7.428, 5.992, 20.894], [10.252, 9.435, 17.396], [8.545, 2.034, 17.642], [7.759, 7.741, 22.707], [6.313, 4.242, 21.191], [10.154, 9.491, 20.685], [3.516, 2.618, 17.132], [0.89, 0.824, 19.024], [9.13, 0.525, 15.288], [3.521, 1.984, 14.617], [2.212, 9.661, 16.412], [7.555, 0.806, 16.407], [10.404, 2.298, 13.593], [5.301, 7.022, 16.711], [6.385, 1.244, 13.019], [8.779, 7.19, 17.894], [9.172, 2.527, 12.041], [4.677, 1.557, 15.88], [9.583, 4.314, 11.211], [7.611, 1.314, 11.797]]}, "run_times": ["melt and quench of 2 cells with the learned potential PET-MAD, 64 runs (155 atoms): 1,915 to 4,981 s each on 4 vCPUs (AMD EPYC, Intel Xeon).", "r²SCAN relaxation, 128 runs (155 atoms): 108 to 999 s each on 16 vCPUs (AMD EPYC, Intel Xeon).", "HSE06 single point, 4 runs (155 atoms): 549 to 798 s each on 16 vCPUs (AMD EPYC, Intel Xeon)."]}